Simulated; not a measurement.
{"material": "Fddd TiSi₂(111) on Cmce CoGe₂(111)", "family": "joints between two conductors", "design": {"substrate": "CoGe2", "film": "TiSi2", "fit": 1}, "method": "One abrupt interface between two stoichiometric slabs in vacuum, at 0 K, with the film strained to the substrate. Each crystal was relaxed beforehand in r²SCAN+rVV10 in VASP. The learned potential PET-MAD ranked its faces and endings, and with D3 chose the arrangement, and but for a ferromagnet set the film's thinning and inner displacements and each slab's far face, which DFT holds as they are. r²SCAN+rVV10 in our DFT code (PAW, 480 eV, dipole correction) relaxed up to 6 Å on each side of the interface, and the same atoms of each slab alone, for up to three pairs of endings. The values are those of the pair with the highest work of separation less what its two cuts cost in the potential.", "check_against_measurements": {"summary": "The works were compared with published values for 30 pairs. The 6 pairs of solid elements, whose values rest on estimated surface energies, were 0.27 J/m² off (root mean square), but the 24 of a metal on a carbide, nitride or boride, mostly measured as liquid drops and then raised by 28% (the median by which the solid metals' calculated surface energies exceed their liquids' measured surface tensions), were 1.3 J/m² too high on average, and their differences hardly beat predicting none (1.15 against 1.26 J/m²). The work functions of 41 faces, nearly all of elements, were 0.31 eV off, and 0.11 eV too low on average. Works between other compounds, and the distance, are unchecked. About a fifth of the library was added after this comparison: most of its magnets, ordered alloys and semimetals, every crystal of over 24 atoms, and those with Pr, Nd or a noble gas.", "properties": {"work of separation": {"bar": "missed, with an error in a change of 1.18 J/m², against a bar of 0.45 and 1.44 for predicting no change", "least_change_taken_as_resolved": "1.45 J/m²"}, "contact potential": {"bar": "missed, with an error in a change of 0.41 eV, against a bar of 0.30 and 0.82 for predicting no change", "least_change_taken_as_resolved": "0.45 eV"}}}, "known_limit": "Where a line on other endings gives only their values, their warnings weren't printed. Such an ending may have a field, charge in its bands, next to no gap or rearranged atoms, as about half of those in a test of junctions did.", "warnings": ["Nothing tests whether the two crystals would react, or whether this interface could be grown. Other faces, endings or oxygen contents can give very different values."], "substrate": {"formula": "CoGe2", "space_group": "Cmce", "lattice_lengths_A": [10.748, 5.582, 5.584], "face": "(111)", "cells_in_the_ending": 1, "outer_planes_before_relaxing": "Ge₃, Co₂ at 0.5 Å, Co₂Ge at 1.4 Å, Ge₂ at 1.9 Å", "bare_work_function_eV": 4.67}, "film": {"formula": "TiSi2", "space_group": "Fddd", "lattice_lengths_A": [4.777, 8.226, 8.508], "face": "(111)", "cells_in_the_ending": 1, "outer_planes_before_relaxing": "Si, Si at 0.9 Å, Ti at 1.3 Å, Ti at 2.2 Å", "bare_work_function_eV": 4.59}, "fit": "4 cells of TiSi₂(111) on 2 of CoGe₂(111), with [01-1] along [1-10], in 90.4 Å² and 192 atoms; the film is strained by +2.9% and −2.4% in the plane and −0.2% along its normal", "values": {"work_of_separation_J_per_m2": 2.27, "shortest_distance_across_A": 2.1, "contact_potential_eV": -0.08}, "standard_errors": {}, "definitions": {"work_of_separation_J_per_m2": "The energy to part the interface into two relaxed slabs, with the film still strained.", "shortest_distance_across_A": "The shortest distance between an atom of the substrate and one of the film.", "contact_potential_eV": "The film's work function less the substrate's, on the bare faces that join."}, "search": ["the learned potential PET-MAD, with D3's dispersion, relaxed 48 placings of 3 pairs of endings, and has a work of separation of 2.63 J/m² for this one", "CoGe₂ ends, before relaxing and in one cell of its face, in Ge₃, Co₂ at 0.5 Å, Co₂Ge at 1.4 Å, Ge₂ at 1.9 Å", "TiSi₂ ends, before relaxing and in one cell of its face, in Si, Si at 0.9 Å, Ti at 1.3 Å, Ti at 2.2 Å"], "other_endings": ["in the same DFT with CoGe₂ ending in Ge, Ge₃ at 1.0 Å, Co₂ at 1.4 Å, Co₂Ge at 2.4 Å, which ranks 0.07 J/m² behind: contact potential −0.39 eV and work of separation 2.19 J/m²", "in the same DFT with CoGe₂ ending in Ge₂, Ge₃ at 1.0 Å, Co₂ at 1.4 Å, Co₂Ge at 2.4 Å, which ranks 0.30 J/m² behind: contact potential −0.23 eV and work of separation 1.97 J/m²"], "bonding": "shortest distance across 2.10 Å (Si–Co, the film's atom first); contacts within 1.17 times their covalent radii and 0.7 Å of both atoms' shortest: Si–Co 12.2 per nm² at 2.10–2.45 Å, Si–Ge 11.1 per nm² at 2.45–2.68 Å, Ti–Ge 10.0 per nm² at 2.57–3.05 Å, Ti–Co 3.3 per nm² at 2.79–3.03 Å", "structure": {"cell_A": [[6.056, 0.0, 0.0], [0.91, 14.93, 0.0], [0.0, 0.0, 43.2]], "symbols": "Ge Ge Ge Ge Ge Co Co Co Co Ge Ge Ge Ge Ge Ge Ge Ge Co Co Co Co Ge Ge Ge Ge Ge Ge Ge Ge Co Co Co Co Ge Ge Ge Ge Ge Ge Ge Ge Co Co Co Co Ge Ge Ge Ge Ge Ge Ge Ge Co Co Co Co Ge Ge Ge Ge Ge Ge Ge Ge Co Co Co Co Ge Ge Ge Ge Ge Ge Ge Ge Co Co Co Co Ge Ge Ge Ge Ge Ge Ge Ge Co Co Co Co Ge Ge Ge Si Si Ti Ti Si Si Si Si Ti Ti Si Si Si Si Ti Ti Si Si Si Si Ti Ti Si Si Si Si Ti Ti Si Si Si Si Ti Ti Si Si Si Si Ti Ti Si Si Si Si Ti Ti Si Si Si Si Ti Ti Si Si Si Si Ti Ti Si Si Si Si Ti Ti Si Si Si Si Ti Ti Si Si Si Si Ti Ti Si Si Si Si Ti Ti Si Si Si Si Ti Ti Si Si Si Si Ti Ti Si Si", "substrate_atoms": 96, "positions_from_the_learned_potential_A": [[3.43, 4.68, 7.2], [4.31, 2.16, 7.19], [5.5, 6.05, 7.99], [0.77, 2.38, 7.99], [2.04, 6.96, 8.55], [2.71, 0.92, 8.51], [1.43, 4.69, 8.54], [4.95, 1.69, 9.54], [3.65, 5.45, 9.56], [2.99, 3.12, 9.58], [0.85, 0.28, 9.9], [5.6, 4.02, 9.91], [3.39, 0.43, 10.85], [1.65, 5.5, 10.87], [5.61, 1.93, 11.8], [4.32, 5.67, 11.82], [2.17, 2.83, 11.99], [6.22, 4.22, 12.28], [1.45, 0.5, 12.28], [2.4, 5.01, 13.14], [3.69, 1.28, 13.14], [0.41, 6.41, 13.38], [4.32, 3.57, 13.62], [3.02, 7.32, 13.63], [0.88, 3.72, 14.55], [1.69, 1.35, 14.55], [3.03, 5.22, 15.47], [4.31, 1.49, 15.49], [5.65, 6.12, 15.73], [0.16, 0.08, 15.95], [4.89, 3.8, 15.98], [2.41, 0.82, 16.82], [1.04, 4.58, 16.86], [0.36, 2.22, 17.14], [1.77, 6.82, 17.34], [2.94, 3.11, 17.25], [4.34, 7.05, 18.49], [4.97, 4.6, 18.37], [3.06, 0.91, 19.18], [1.59, 4.65, 19.15], [5.39, 1.94, 19.47], [3.33, 3.2, 19.58], [2.47, 7.44, 20.48], [5.44, 3.91, 20.74], [2.56, 14.84, 20.73], [4.06, 5.9, 21.32], [1.3, 2.36, 21.18], [0.55, 6.01, 21.02], [0.86, 12.14, 7.2], [1.74, 9.62, 7.19], [2.93, 13.52, 7.99], [4.25, 9.85, 7.99], [5.52, 14.43, 8.55], [6.19, 8.38, 8.51], [4.91, 12.15, 8.54], [2.38, 9.15, 9.54], [1.08, 12.91, 9.56], [6.47, 10.58, 9.58], [4.33, 7.75, 9.9], [3.03, 11.49, 9.91], [0.82, 7.89, 10.85], [5.13, 12.96, 10.87], [3.04, 9.39, 11.8], [1.74, 13.14, 11.82], [5.65, 10.3, 11.99], [3.65, 11.69, 12.28], [4.93, 7.97, 12.28], [5.89, 12.47, 13.14], [1.12, 8.74, 13.14], [3.89, 13.87, 13.38], [1.75, 11.04, 13.62], [6.51, 14.78, 13.63], [4.36, 11.18, 14.55], [5.18, 8.81, 14.55], [6.52, 12.68, 15.47], [1.74, 8.96, 15.49], [3.07, 13.59, 15.73], [3.64, 7.53, 16.04], [2.37, 11.23, 15.94], [5.93, 8.23, 16.89], [4.63, 12.03, 16.76], [3.91, 9.67, 17.17], [5.27, 14.37, 17.28], [6.5, 10.56, 17.22], [1.89, 14.49, 18.27], [2.67, 12.18, 18.1], [0.67, 8.53, 19.16], [5.37, 12.35, 18.98], [3.19, 9.56, 19.62], [1.2, 10.88, 19.38], [6.11, 14.53, 19.69], [3.47, 11.92, 20.3], [5.07, 7.96, 20.84], [1.34, 12.75, 20.78], [5.53, 10.39, 20.82], [4.57, 13.74, 21.32], [6.03, 5.87, 36.01], [0.91, 9.48, 35.4], [4.95, 8.01, 35.07], [1.9, 7.24, 34.26], [3.05, 9.55, 33.67], [6.06, 8.79, 32.91], [4.0, 7.25, 32.68], [1.02, 6.54, 31.69], [2.11, 8.82, 31.38], [5.11, 8.05, 30.47], [2.98, 6.61, 30.15], [3.18, 9.6, 29.21], [1.15, 8.06, 28.97], [4.16, 7.31, 28.02], [2.03, 5.87, 27.7], [2.22, 8.83, 26.78], [6.13, 7.37, 26.49], [3.15, 6.64, 25.5], [4.33, 8.82, 25.34], [1.26, 8.04, 24.47], [2.36, 10.31, 24.15], [2.21, 5.9, 23.13], [3.42, 8.19, 22.59], [1.05, 8.24, 22.08], [3.23, 9.6, 36.01], [4.16, 13.22, 35.4], [2.15, 11.74, 35.07], [5.16, 10.98, 34.26], [6.3, 13.28, 33.67], [3.26, 12.52, 32.91], [1.2, 10.98, 32.68], [4.27, 10.27, 31.69], [5.36, 12.55, 31.38], [2.31, 11.79, 30.47], [6.23, 10.34, 30.15], [6.44, 13.33, 29.21], [4.41, 11.79, 28.97], [1.36, 11.04, 28.02], [5.28, 9.6, 27.7], [5.46, 12.59, 26.78], [3.33, 11.13, 26.5], [6.33, 10.4, 25.58], [1.52, 12.6, 25.32], [4.48, 11.85, 24.4], [5.62, 14.15, 23.98], [5.41, 9.62, 23.25], [6.59, 11.81, 23.05], [3.52, 11.0, 22.2], [6.49, 13.34, 36.01], [0.45, 2.02, 35.4], [4.49, 0.55, 35.07], [2.36, 14.71, 34.26], [2.59, 2.08, 33.67], [5.6, 1.33, 32.91], [4.46, 14.72, 32.68], [1.47, 14.0, 31.69], [1.65, 1.36, 31.38], [4.65, 0.59, 30.47], [3.43, 14.08, 30.15], [2.73, 2.13, 29.21], [0.7, 0.59, 28.97], [4.62, 14.78, 28.02], [2.48, 13.34, 27.7], [1.76, 1.38, 26.77], [6.58, 14.87, 26.45], [3.53, 14.15, 25.49], [3.86, 1.4, 25.28], [0.81, 0.67, 24.35], [2.0, 2.98, 23.95], [2.56, 13.32, 23.06], [2.71, 0.73, 22.79], [5.8, 0.17, 21.85], [2.78, 2.14, 36.01], [3.71, 5.75, 35.4], [1.69, 4.28, 35.07], [4.7, 3.51, 34.26], [5.85, 5.82, 33.67], [2.8, 5.06, 32.91], [0.75, 3.52, 32.68], [3.82, 2.81, 31.69], [4.91, 5.09, 31.38], [1.85, 4.32, 30.47], [5.78, 2.88, 30.15], [5.98, 5.86, 29.21], [3.95, 4.32, 28.97], [0.91, 3.58, 28.02], [4.83, 2.14, 27.7], [5.03, 5.09, 26.79], [2.9, 3.66, 26.45], [5.92, 2.93, 25.5], [1.08, 5.13, 25.3], [4.11, 4.42, 24.37], [5.22, 6.73, 23.91], [4.98, 2.19, 23.14], [6.15, 4.42, 22.9], [3.36, 3.65, 21.82]], "relaxed_positions_A": [[3.43, 4.68, 7.2], [4.31, 2.16, 7.19], [5.5, 6.05, 7.99], [0.77, 2.38, 7.99], [2.04, 6.96, 8.55], [2.71, 0.92, 8.51], [1.43, 4.69, 8.54], [4.95, 1.69, 9.54], [3.65, 5.45, 9.56], [2.99, 3.12, 9.58], [0.85, 0.28, 9.9], [5.6, 4.02, 9.91], [3.39, 0.43, 10.85], [1.65, 5.5, 10.87], [5.61, 1.93, 11.8], [4.32, 5.67, 11.82], [2.17, 2.83, 11.99], [6.22, 4.22, 12.28], [1.45, 0.5, 12.28], [2.4, 5.01, 13.14], [3.69, 1.28, 13.14], [0.41, 6.41, 13.38], [4.32, 3.57, 13.62], [3.02, 7.32, 13.63], [0.88, 3.72, 14.55], [1.69, 1.35, 14.55], [3.03, 5.22, 15.47], [4.31, 1.49, 15.49], [5.65, 6.12, 15.73], [0.17, 0.08, 15.96], [4.92, 3.8, 15.99], [2.41, 0.82, 16.83], [1.05, 4.58, 16.88], [0.4, 2.22, 17.14], [1.78, 6.83, 17.35], [2.97, 3.11, 17.25], [4.4, 7.08, 18.47], [5.1, 4.65, 18.35], [3.06, 1.03, 19.26], [1.66, 4.66, 19.16], [5.48, 1.94, 19.45], [3.5, 3.36, 19.51], [2.37, 7.39, 20.51], [5.43, 3.88, 20.82], [2.52, 14.9, 20.81], [3.96, 5.79, 21.33], [0.99, 2.27, 21.54], [0.49, 5.95, 21.05], [0.86, 12.14, 7.2], [1.74, 9.62, 7.19], [2.93, 13.52, 7.99], [4.25, 9.85, 7.99], [5.52, 14.43, 8.55], [6.19, 8.38, 8.51], [4.91, 12.15, 8.54], [2.38, 9.15, 9.54], [1.08, 12.91, 9.56], [6.47, 10.58, 9.58], [4.33, 7.75, 9.9], [3.03, 11.49, 9.91], [0.82, 7.89, 10.85], [5.13, 12.96, 10.87], [3.04, 9.39, 11.8], [1.74, 13.14, 11.82], [5.65, 10.3, 11.99], [3.65, 11.69, 12.28], [4.93, 7.97, 12.28], [5.89, 12.47, 13.14], [1.12, 8.74, 13.14], [3.89, 13.87, 13.38], [1.75, 11.04, 13.62], [6.51, 14.78, 13.63], [4.36, 11.18, 14.55], [5.18, 8.81, 14.55], [6.52, 12.68, 15.47], [1.74, 8.96, 15.49], [3.07, 13.59, 15.73], [3.66, 7.53, 16.07], [2.38, 11.24, 15.96], [5.93, 8.25, 16.88], [4.64, 12.01, 16.77], [3.91, 9.67, 17.18], [5.27, 14.38, 17.32], [6.51, 10.56, 17.23], [1.92, 14.51, 18.3], [2.69, 12.18, 18.13], [0.64, 8.52, 19.17], [5.39, 12.34, 19.0], [3.18, 9.5, 19.65], [1.22, 10.85, 19.41], [6.13, 14.54, 19.73], [3.5, 11.84, 20.33], [4.97, 7.89, 20.82], [1.39, 12.76, 20.76], [5.52, 10.35, 20.85], [4.53, 13.74, 21.3], [6.06, 5.9, 36.13], [0.93, 9.52, 35.51], [4.97, 8.04, 35.19], [1.93, 7.28, 34.38], [3.07, 9.58, 33.78], [6.08, 8.82, 33.03], [4.02, 7.28, 32.8], [1.04, 6.57, 31.8], [2.13, 8.85, 31.5], [5.13, 8.09, 30.59], [3.0, 6.64, 30.26], [3.2, 9.63, 29.32], [1.18, 8.09, 29.08], [4.18, 7.34, 28.14], [2.05, 5.9, 27.82], [2.22, 8.86, 26.88], [6.16, 7.39, 26.59], [3.15, 6.65, 25.6], [4.32, 8.83, 25.43], [1.25, 8.05, 24.51], [2.37, 10.31, 24.23], [2.17, 5.89, 23.2], [3.35, 8.18, 22.6], [0.95, 8.15, 22.12], [3.26, 9.63, 36.13], [4.18, 13.25, 35.51], [2.17, 11.78, 35.19], [5.18, 11.01, 34.38], [6.33, 13.31, 33.78], [3.28, 12.56, 33.03], [1.22, 11.02, 32.8], [4.29, 10.3, 31.8], [5.38, 12.59, 31.5], [2.33, 11.82, 30.59], [6.25, 10.38, 30.26], [6.46, 13.36, 29.32], [4.43, 11.82, 29.08], [1.38, 11.08, 28.14], [5.3, 9.64, 27.82], [5.47, 12.61, 26.88], [3.36, 11.15, 26.58], [6.34, 10.4, 25.65], [1.52, 12.6, 25.38], [4.48, 11.86, 24.42], [5.62, 14.12, 24.06], [5.39, 9.59, 23.3], [6.59, 11.8, 23.06], [3.49, 10.96, 22.24], [6.51, 13.37, 36.13], [0.47, 2.05, 35.51], [4.51, 0.58, 35.19], [2.38, 14.74, 34.38], [2.62, 2.11, 33.78], [5.62, 1.36, 33.03], [4.48, 14.75, 32.8], [1.49, 14.04, 31.8], [1.67, 1.39, 31.5], [4.67, 0.62, 30.59], [3.45, 14.11, 30.26], [2.75, 2.16, 29.32], [0.72, 0.62, 29.08], [4.64, 14.81, 28.14], [2.5, 13.37, 27.82], [1.77, 1.39, 26.87], [6.63, 14.88, 26.56], [3.55, 14.14, 25.6], [3.85, 1.41, 25.38], [0.81, 0.67, 24.43], [1.99, 2.97, 24.05], [2.53, 13.33, 23.11], [2.76, 0.73, 22.83], [5.73, 0.13, 21.93], [2.8, 2.17, 36.13], [3.73, 5.78, 35.51], [1.71, 4.31, 35.19], [4.73, 3.54, 34.38], [5.87, 5.85, 33.78], [2.82, 5.09, 33.03], [0.77, 3.55, 32.8], [3.84, 2.84, 31.8], [4.93, 5.12, 31.5], [1.87, 4.35, 30.59], [5.8, 2.91, 30.26], [6.0, 5.9, 29.32], [3.98, 4.36, 29.08], [0.93, 3.61, 28.14], [4.85, 2.17, 27.82], [5.03, 5.12, 26.88], [2.93, 3.68, 26.56], [5.93, 2.93, 25.61], [1.06, 5.16, 25.39], [4.08, 4.43, 24.42], [5.18, 6.73, 23.96], [4.94, 2.18, 23.24], [6.11, 4.42, 23.0], [3.25, 3.48, 21.78]], "largest_force_eV_per_A": 0.07}, "run_times": ["structure search with the learned potential PET-MAD and D3 (192 atoms): 610 s on 16 vCPUs (AMD EPYC).", "r²SCAN+rVV10 relaxation of a slab in our DFT code, 7 runs (96 to 192 atoms): 137 to 1,064 s each on 16 vCPUs (AMD EPYC, Intel Xeon).", "r²SCAN+rVV10 single point of a slab in our DFT code, 7 runs (96 to 192 atoms): 71 to 542 s each on 16 vCPUs (AMD EPYC, Intel Xeon)."]}